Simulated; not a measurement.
{"step": "Ti(N(CH3)2)Cl2* → Ti(N(CH3)2)Cl* + Cl*", "face": "TiN(100)", "about": "Part of a network of reactions for the thermal atomic layer deposition of TiN on itself. The slab was cut from the crystal at rev-vdW-DF2's lattice (a = 4.230 Å), and is 6.4 Å thick, with its lowest 50% of atoms held and N and Ti outermost. In rev-vdW-DF2 it had the lowest surface energy of 6 endings with the film's own formula, of 6 low-index faces that aren't polar, each in its smallest cell. In rev-vdW-DF2's tests of this slab with Cl, CO and an adatom, a finer k-mesh than the energies' moved an energy of adsorption by up to 0.03 eV (1.4%), a wider cell (where the site was the same) by 0.010 eV (0.5%), and more held layers by 0.12 eV (6.2%), where the percentages are of those energies' mean size. Its low work function can bring the program's warning of density in the vacuum, but 7.5 Å more vacuum moved the energies of NH₃, NH₂ and Br by under 0.001 eV (0.1% of their binding). Vibrations are taken on a rigid slab, so by the reduced mass the stretch of a bond to one of its N, other than H's, can be a quarter or more too low.", "method": "Plane-wave PAW DFT in our DFT code. rev-vdW-DF2 made the structures and vibrations, from starts that learned potentials proposed, and r²SCAN+rVV10, optB88-vdW and RPBE are single points on those structures. optB88-vdW is close kin to rev-vdW-DF2, so their agreement shows little, and RPBE has no dispersion, so it binds large fragments too weakly. A star marks what is adsorbed. Each fragment is alone in its cell on a clean face, where a film that grows is crowded and rough. Energies are electronic, with no zero-point energy unless they say so. The slab is Ti48N48, with its lowest 48 atoms held, in a cell of 1.07 nm² by 22.5 Å, with a dipole correction. Its k-mesh is 2×2 shifted for structures and 3×3 for energies, which are extrapolated from a Gaussian smearing of 0.2 eV. Each energy had a search for lower electronic states. rev-vdW-DF2's also tested for a magnet, and the other methods have spin only where it found one. Wavenumbers are with the slab held still, so by the reduced mass the stretch of a bond to one of its atoms is too low, by up to about half where that atom is much the lighter. Reactants and products are each at their lowest found, and apart, from runs that aren't among those timed here. Atoms count as bonded within 1.22 times the sum of their covalent radii plus 0.1 Å, and hollows of different stacking aren't told apart.", "search": "The learned potential PET-MAD began 18 scans and 40 guesses with the bonds half made, and refined the lowest, which it also tried at 24 other places. Another learned potential climbed from 32 copies of the lowest tops. DFT tried 2 of the lowest paths, and a lower one may exist. Moves between sites and conformers are taken to be faster than the step. One calculator jumped between all these structures, which is the likely cause of any warning on its trajectory's energy.", "known_errors": ["Against 15 barriers of small molecules on Ru, Rh, Ir and NiAl, derived from measurements (three are those of functionals that match molecular beams, one of them RPBE), the mean absolute error was 0.41 eV (46% of the mean size) in rev-vdW-DF2, 0.50 (55%) in r²SCAN+rVV10, 0.35 (39%) in optB88-vdW and 0.16 (18%) in RPBE. On average rev-vdW-DF2 put the 7 from the gas 0.56 eV (77%) too low, the 5 splittings on the surface 0.29 eV (31%) too low and the 3 recombinations 0.28 eV (22%) too high. In rev-vdW-DF2, 29 differences between them of over 0.2 eV (0.87 on average) were 58% off, and 86% had the right sign. So rev-vdW-DF2 missed our pass mark (0.2 eV and 25%, with differences under 50% off and 85% right in sign). RPBE met it. Trends between faces are barely tested. No measured case had a halogen, a precursor or a large ligand, or was on Mo or a silicide.", "In all 26 whole reactions that were checked against tabulated enthalpies (of metal halides, carbonyls and RuO₄), all four methods put the way from the gaseous precursor to the film too far uphill, by a mean 1.6 to 1.9 eV a molecule (47% to 57% of the mean size). Their spread doesn't show this error, and how it's shared among the steps is unknown.", "A random 162 steps were searched again on PET-MAD alone, about three times as hard and from another seed. In rev-vdW-DF2 its top was over 0.1 eV lower (about 14% of a typical barrier) in 24, and that much higher in 11. Only 10 of the lower ones were converged saddles that lead to the products, and those were at most 0.5 eV lower.", "As a test of the program alone, VASP made r²SCAN+rVV10 single points on the same structures for 1099 steps of smaller fragments without spin. Its barriers differed from our DFT code's by a mean 0.004 eV (0.6% of their mean size), and by at most 0.03."], "outcome": "The top is a saddle that was converged on DFT's forces, with a negative curvature along its mode. DFT relaxations from its two sides gave the structures before and after it. Those could stop at 0.05 eV/Å, so either may be a shelf and no true minimum.", "top_above_the_reactants_eV": {"rev-vdW-DF2": 1.02, "r²SCAN+rVV10": 0.95, "optB88-vdW": 0.97, "RPBE": 0.95, "range": "0.07 eV, 7% of their mean size (0.07 eV without RPBE)"}, "reaction_energy_eV": {"rev-vdW-DF2": 0.75, "r²SCAN+rVV10": 0.62, "optB88-vdW": 0.69, "RPBE": 0.53, "range": "0.22 eV, 34% of their mean size (0.13 eV without RPBE)", "signs": "agree"}, "rates": {"about": "By transition-state theory, at kT/h over the highest in free energy of the top and the two sides, with no tunnelling, diffusion or count of equivalent paths. Where two fragments meet, a constant is per site, and is to be multiplied by both coverages. The adsorbate's atoms vibrate harmonically on a rigid slab, with imaginary modes and those under 50 cm⁻¹ raised to that, which understates the entropy of what is loosely bound.", "°C": [200, 300, 400], "forward": {"rev-vdW-DF2_zero_point_change_to_the_top_eV": -0.03, "rev-vdW-DF2_prefactor_over_the_top_at_300_°C_per_s": "5.9e+12", "log10_rate_constant_per_s": {"rev-vdW-DF2": [2.1, 4.0, 5.4], "r²SCAN+rVV10": [2.8, 4.6, 5.8], "optB88-vdW": [2.7, 4.4, 5.7], "RPBE": [2.9, 4.6, 5.9], "range": [0.8, 0.6, 0.5], "range_without_RPBE": [0.7, 0.6, 0.4]}}, "backward": {"rev-vdW-DF2_zero_point_change_to_the_top_eV": 0.0, "rev-vdW-DF2_prefactor_over_the_top_at_300_°C_per_s": "1.9e+12", "log10_rate_constant_per_s": {"rev-vdW-DF2": [9.4, 9.9, 10.3], "r²SCAN+rVV10": [8.8, 9.4, 9.8], "optB88-vdW": [9.3, 9.8, 10.2], "RPBE": [7.8, 8.6, 9.2], "range": [1.6, 1.3, 1.1], "range_without_RPBE": [0.6, 0.5, 0.5]}}}, "in_rev-vdW-DF2": {"apart": {"Ti(N(CH3)2)Cl2*": "Ti to 1 N and 4 Ti; N to 1 Ti; Cl to 1 Ti (×2)", "Ti(N(CH3)2)Cl*": "Ti to 1 N and 4 Ti; N to 1 Ti; Cl to 1 Ti", "Cl*": "Cl to 1 Ti"}, "along_the_path": {"before": {"eV_against_the_top_on_the_structures_mesh": -0.95, "parting_Ti1–Cl11_Å": 2.32, "bonded": "Ti to 1 N and 4 Ti; N to 1 Ti; Cl to 1 Ti (×2)"}, "top": {"eV_against_the_top_on_the_structures_mesh": 0.0, "parting_Ti1–Cl11_Å": 3.58, "bonded": "Ti to 1 N and 4 Ti; N to 1 Ti; Cl to 2 Ti; Cl to 1 Ti"}, "after": {"eV_against_the_top_on_the_structures_mesh": -0.25, "parting_Ti1–Cl11_Å": 4.82, "bonded": "Ti to 1 N and 4 Ti; N to 1 Ti; Cl to 1 Ti (×2)"}}, "at_the_top": {"bonds_to_the_slab_Å": {"Ti1–N(s)": [1.88], "Ti1–Ti(s)": [2.88, 2.95, 2.95, 2.98], "N6–Ti(s)": [2.29], "Cl11–Ti(s)": [2.67, 2.76], "Cl12–Ti(s)": [2.64]}, "own_bonds_Å": {"Ti1–N6": 2.04, "C2–N6": 1.47, "N6–C7": 1.47, "Ti1–Cl12": 2.32}, "bader_charge_e": -0.65, "bader_charges_e": {"Ti1": 1.34, "C2": 0.3, "N6": -1.18, "C7": 0.31, "Cl11": -0.71, "Cl12": -0.69}, "work_function_eV": {"clean": 3.17, "with_it": 3.83}, "d_band_centre_of_the_bonded_atoms_when_clean_eV": 0.79, "largest_move_of_a_slab_atom_Å": 0.2, "wavenumbers_cm-1": "57i 70 81 91 97 107 126 136 171 192 220 229 247 265 328 375 410 512 896 1021 1057 1095 1106 1204 1373 1397 1414 1429 1440 1454 2829 2834 2910 2913 3009 3017", "structure_Å": "Ti1 0.00 0.00 1.89; C2 1.71 -2.22 2.91; H3 2.06 -3.25 2.69; H4 1.63 -2.13 4.01; H5 2.47 -1.52 2.56; N6 0.41 -1.97 2.27; C7 -0.60 -2.83 2.89; H8 -0.62 -2.71 3.99; H9 -0.37 -3.90 2.69; H10 -1.60 -2.61 2.49; Cl11 3.08 1.78 2.29; Cl12 -0.57 2.14 2.58; Ti(s) -2.15 -0.39 -0.08; Ti(s) 0.45 -2.10 -0.02; Ti(s) 2.19 0.54 -0.01; Ti(s) -0.44 2.21 -0.06; N(s) 0.02 0.05 0.02; Ti(s) 3.74 2.93 -0.03"}}, "run_times": ["a search for a fragment's poses with the learned potential PET-MAD (108 atoms): 448 s on 16 vCPUs (AMD EPYC).", "a search for a step's saddles with the learned potential PET-MAD (108 atoms): 730 s on 16 vCPUs (AMD EPYC).", "rev-vdW-DF2 search for a saddle and its ends in our DFT code, with the learned potential PET-MAD choosing the steps (108 atoms): 1,865 s on 16 vCPUs (Intel Xeon).", "rev-vdW-DF2 relaxation of a slab in our DFT code (96 atoms): 72 s on 16 vCPUs (Intel Xeon).", "rev-vdW-DF2 single point on a slab in our DFT code, with a search for lower electronic states, 3 runs (96 to 108 atoms): 50 to 317 s each on 16 vCPUs (AMD EPYC, Intel Xeon).", "r²SCAN+rVV10 single point on a slab in our DFT code, with a search for lower electronic states, 2 runs (96 to 108 atoms): 131 to 207 s each on 16 vCPUs (AMD EPYC).", "optB88-vdW single point on a slab in our DFT code, with a search for lower electronic states, 2 runs (96 to 108 atoms): 78 to 105 s each on 16 vCPUs (Intel Xeon).", "RPBE single point on a slab in our DFT code, with a search for lower electronic states, 2 runs (96 to 108 atoms): 44 to 47 s each on 16 vCPUs (AMD EPYC, Intel Xeon).", "searches for saddles and their ends with a learned potential, and not DFT (108 atoms): 48 s on one shared H100.", "rev-vdW-DF2 force constants of an adsorbate by finite differences in our DFT code, 2 runs (108 atoms): 627 to 1,221 s each on 16 vCPUs (AMD EPYC, Intel Xeon)."]}